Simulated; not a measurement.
{"material": "amorphous SiO₂/largely crystalline HfO₂ with an oxide layer of 50% Ca and 50% Pb", "family": "dipole layers between amorphous silica and largely crystalline hafnia", "design": {"dopant": "Ca", "codopant": "Pb", "share": 50}, "added_cations_1e14_per_cm2": {"Ca": 3.63, "Pb": 3.63}, "method": "Learned potentials made this structure. NEP89 quenched the two films, and PET-MAD relaxed them, and then, with every mass set to 25 u, melted the middle of the stack at 5000 K, held it at 3200 K for 4.5 ps, cooled it to 1400 K in 9 ps and then to 100 K, and relaxed it. r²SCAN at 500 eV (PAW, Γ point, dipole correction) then relaxed it for up to 12 steps, towards 0.12 eV/Å. Atoms tagged 0 stayed where the potentials put them, and those tagged 2 moved as one body. The undoped stacks' and crystalline oxides' values were calculated beforehand in the DFT code, with the same PAW files. A threshold shift is the vacuum step of a blank, which is the same stack with a layer of HfO₂, less this stack's.", "check_against_measurements": "This method missed its check: for six elements, differences between mean shifts were 0.32 V off, where 0.25 was allowed and predicting no change gives 0.44. That supports a large change's direction, and not its size. The other quantities are unchecked. No measured shift was compared for Ca. No measured shift was compared for Pb.", "limits": "There is no silicon channel, gate metal or fixed charge, and the layer was put at the interface by hand. The potentials have no explicit long-range electrostatics. PET-MAD's energies favour large dipoles more than r²SCAN's do, so it probably exaggerates differences between layers. The slab's free faces can set its gap. The melt's height is fixed by an assumed volume for each oxide, which the added thickness mostly repeats.", "note": "This is one small glass. Its step scatters from glass to glass by 0.6 to 1.2 V, depending on the layer, so only the mean of many is a prediction. A state's shares are as the DFT code divides it among the atoms, and another division would give other shares.", "zero_of_the_shifts": "The blank only adds HfO₂ to HfO₂, which should shift nothing, yet its vacuum step lies 0.26 ± 0.05 V from that of the stack with no layer, for an unknown cause. So the zero of these shifts is unsure by about that much, and those from the blank were mostly more negative than the measured ones.", "threshold_shift_of_all_cells_V": {"mean": -0.841, "standard_error": 0.073, "cells": 128, "mean_from_the_stack_with_no_layer": -0.576}, "r2SCAN": {"vacuum_step_hafnia_less_silica_eV": 0.008, "slab_gap_eV": 2.948, "highest_filled_state_shares": {"O": 0.93, "Si": 0.0, "Hf": 0.05, "Pb": 0.01, "Ca": 0.01}, "lowest_empty_state_shares": {"O": 0.35, "Si": 0.01, "Hf": 0.01, "Pb": 0.59, "Ca": 0.04}, "threshold_shift_V": -1.397, "largest_force_left_eV_per_angstrom": 0.089, "dopants": {"Ca": {"effective_coordination_number": 4.89, "oxygen_bond_angstrom": 2.321, "share_of_its_oxygens_on_Si": 0.06, "share_of_its_oxygens_on_Hf": 0.94}, "Pb": {"effective_coordination_number": 2.84, "oxygen_bond_angstrom": 2.231, "share_of_its_oxygens_on_Si": 0.1, "share_of_its_oxygens_on_Hf": 0.9}}, "Si_O_Si_bridges": 47, "oxygens_on_one_Si": 2, "O_O_bonds": 0}, "structure_from_the_learned_potentials": {"cell_angstrom": [10.5, 10.5, 29.0], "elements": "O O O Si O O Si Si O O O O O O Si O O Si Si O O O Si O O Si Si Si Si O O O Si Si O O O O O O O O O Si O Si O O O O O O Si Si Si O Si O Si O Si O O Si O Si Si O O O O O O O Hf O O O Hf O O O Hf O O O O Hf Hf Hf O Hf Hf Hf O Hf Hf O Hf O Hf Hf O O O Hf Hf O O O O O Hf O O O Hf O O O Hf Hf O Hf O Hf Hf O O O O O O O O O Hf O O O O O O O O O O Pb Ca O O Pb O Pb Ca Ca O Ca O Pb", "tags": "0010101110110011100001100000111101010111100011001100110001111111000011002121222112111212221121211121112122122111121222122221211111122211222212121111111111111111", "positions_angstrom": [[1.993, 1.491, 8.758], [4.124, 2.274, 7.361], [1.845, 9.503, 12.052], [9.264, 4.665, 5.836], [8.62, 8.821, 9.791], [5.684, 2.677, 5.329], [4.716, 9.975, 9.449], [3.678, 4.172, 10.986], [8.218, 0.879, 10.187], [8.797, 4.752, 7.391], [7.344, 8.309, 12.02], [0.897, 5.782, 9.632], [2.145, 7.383, 7.821], [10.11, 0.345, 8.513], [6.418, 5.43, 10.341], [9.859, 9.099, 12.143], [3.472, 3.676, 9.505], [0.971, 0.713, 7.75], [4.201, 2.12, 5.755], [4.209, 0.537, 5.393], [8.827, 8.846, 5.846], [3.936, 2.855, 11.912], [8.704, 10.294, 9.082], [0.707, 1.694, 6.467], [6.186, 9.282, 5.826], [2.077, 8.446, 6.588], [9.853, 7.606, 6.156], [4.667, 9.713, 6.214], [4.7, 1.461, 11.524], [3.814, 8.332, 13.347], [7.596, 4.993, 11.388], [6.564, 4.56, 8.989], [0.854, 7.152, 8.785], [8.862, 3.978, 11.185], [7.365, 2.613, 7.46], [4.962, 5.169, 11.009], [4.688, 10.034, 7.802], [3.806, 9.052, 10.478], [0.885, 6.97, 12.054], [0.791, 8.36, 9.892], [4.169, 0.272, 12.478], [10.065, 7.369, 7.782], [2.804, 2.816, 5.182], [7.881, 3.848, 8.378], [4.494, 1.019, 9.974], [7.786, 1.364, 11.659], [1.689, 9.894, 7.193], [1.978, 3.761, 7.459], [10.252, 4.623, 11.672], [6.611, 6.961, 9.916], [3.549, 8.567, 5.913], [7.71, 10.076, 7.849], [3.477, 9.285, 12.125], [0.98, 5.578, 11.248], [2.926, 2.761, 8.328], [8.186, 3.61, 5.163], [1.425, 3.113, 6.074], [6.189, 9.538, 9.944], [8.41, 9.186, 12.89], [7.98, 0.259, 12.793], [7.187, 8.375, 10.416], [8.665, 2.659, 12.091], [6.25, 1.856, 11.731], [0.705, 8.505, 11.505], [9.304, 6.249, 5.42], [7.235, 2.443, 5.838], [7.643, 9.903, 6.239], [7.726, 0.898, 5.547], [8.863, 3.523, 9.631], [2.394, 4.895, 11.621], [0.268, 4.088, 5.503], [0.856, 7.983, 5.604], [8.494, 4.768, 23.784], [9.708, 4.617, 20.199], [1.95, 3.015, 23.408], [3.236, 1.997, 15.186], [8.492, 1.269, 23.78], [0.479, 10.016, 22.023], [9.865, 8.265, 22.309], [4.103, 1.231, 20.15], [5.383, 8.516, 16.25], [0.477, 3.017, 22.021], [5.421, 8.235, 18.218], [9.361, 8.366, 19.968], [9.529, 3.112, 18.081], [3.202, 10.023, 21.825], [4.391, 8.29, 20.13], [1.951, 10.016, 23.41], [1.951, 6.515, 23.404], [7.202, 6.516, 23.412], [9.594, 8.626, 16.85], [3.124, 3.167, 19.744], [4.617, 8.268, 22.307], [2.916, 9.82, 19.703], [3.245, 8.268, 23.776], [8.385, 10.278, 19.698], [8.536, 6.366, 19.655], [7.043, 7.022, 18.465], [7.198, 3.015, 23.409], [1.796, 8.031, 16.71], [8.234, 3.008, 19.698], [0.581, 4.384, 18.584], [0.802, 1.267, 23.836], [6.695, 9.782, 18.661], [3.245, 4.765, 23.775], [9.865, 1.266, 22.309], [0.208, 1.34, 17.788], [6.054, 8.27, 23.837], [5.727, 3.015, 22.019], [4.098, 10.075, 18.109], [9.63, 1.319, 20.208], [5.477, 4.024, 16.008], [5.626, 1.165, 18.554], [3.204, 6.518, 21.821], [4.434, 4.77, 20.168], [5.729, 6.518, 22.022], [4.612, 1.265, 22.309], [0.804, 4.769, 23.834], [10.203, 6.258, 18.344], [8.453, 10.016, 21.826], [7.2, 10.016, 23.409], [9.863, 4.766, 22.309], [8.495, 8.266, 23.782], [3.231, 3.594, 16.42], [0.804, 8.263, 23.835], [3.078, 6.304, 19.662], [0.466, 8.202, 18.153], [1.42, 2.436, 19.095], [1.783, 4.82, 20.239], [3.245, 5.07, 15.004], [7.291, 4.791, 19.833], [8.452, 6.516, 21.826], [0.479, 6.516, 22.015], [6.053, 4.766, 23.834], [7.004, 1.317, 20.087], [4.19, 2.696, 18.043], [4.616, 4.766, 22.305], [6.051, 1.266, 23.835], [3.198, 3.012, 21.822], [3.244, 1.268, 23.784], [1.16, 10.207, 18.683], [8.449, 3.02, 21.825], [1.909, 7.975, 19.685], [5.731, 10.017, 22.016], [6.841, 2.842, 18.146], [4.231, 6.64, 17.991], [2.57, 4.794, 18.025], [5.095, 4.66, 13.982], [3.537, 7.237, 15.606], [1.164, 3.178, 16.573], [0.548, 0.582, 15.923], [0.346, 8.922, 15.06], [8.469, 8.81, 14.407], [1.109, 2.168, 14.512], [4.233, 10.49, 15.682], [5.772, 4.897, 18.252], [6.071, 0.886, 16.49], [7.617, 9.526, 16.363], [8.903, 0.472, 17.866], [7.316, 2.639, 16.035]]}, "structure_after_r2SCAN": {"cell_angstrom": [10.5, 10.5, 29.0], "elements": "O O O Si O O Si Si O O O O O O Si O O Si Si O O O Si O O Si Si Si Si O O O Si Si O O O O O O O O O Si O Si O O O O O O Si Si Si O Si O Si O Si O O Si O Si Si O O O O O O O Hf O O O Hf O O O Hf O O O O Hf Hf Hf O Hf Hf Hf O Hf Hf O Hf O Hf Hf O O O Hf Hf O O O O O Hf O O O Hf O O O Hf Hf O Hf O Hf Hf O O O O O O O O O Hf O O O O O O O O O O Pb Ca O O Pb O Pb Ca Ca O Ca O Pb", "tags": "0010101110110011100001100000111101010111100011001100110001111111000011002121222112111212221121211121112122122111121222122221211111122211222212121111111111111111", "positions_angstrom": [[1.993, 1.491, 8.758], [4.124, 2.274, 7.361], [2.017, 9.332, 12.093], [9.264, 4.665, 5.836], [8.652, 8.748, 9.725], [5.684, 2.677, 5.329], [4.78, 9.942, 9.446], [3.701, 4.133, 11.017], [8.266, 0.796, 10.24], [8.797, 4.752, 7.391], [7.535, 8.308, 12.036], [0.882, 5.77, 9.606], [2.145, 7.383, 7.821], [10.11, 0.345, 8.513], [6.44, 5.41, 10.379], [9.998, 9.28, 11.978], [3.48, 3.666, 9.512], [0.971, 0.713, 7.75], [4.201, 2.12, 5.755], [4.209, 0.537, 5.393], [8.827, 8.846, 5.846], [3.95, 2.782, 11.89], [8.72, 10.252, 9.087], [0.707, 1.694, 6.467], [6.186, 9.282, 5.826], [2.077, 8.446, 6.588], [9.853, 7.606, 6.156], [4.667, 9.713, 6.214], [4.736, 1.403, 11.502], [4.128, 8.245, 13.302], [7.656, 4.966, 11.374], [6.584, 4.585, 8.993], [0.854, 7.152, 8.785], [8.892, 3.917, 11.172], [7.365, 2.613, 7.46], [5.011, 5.092, 11.072], [4.688, 10.034, 7.802], [3.892, 8.978, 10.438], [0.807, 6.941, 12.003], [0.872, 8.369, 9.864], [4.232, 0.197, 12.424], [10.065, 7.369, 7.782], [2.804, 2.816, 5.182], [7.881, 3.848, 8.378], [4.542, 0.989, 9.944], [7.833, 1.292, 11.708], [1.689, 9.894, 7.193], [1.978, 3.761, 7.459], [10.294, 4.543, 11.632], [6.596, 6.956, 10.005], [3.549, 8.567, 5.913], [7.71, 10.076, 7.849], [3.651, 9.168, 12.112], [0.985, 5.542, 11.22], [2.926, 2.761, 8.328], [8.186, 3.61, 5.163], [1.425, 3.113, 6.074], [6.255, 9.529, 9.971], [8.638, 9.186, 12.879], [8.046, 0.22, 12.874], [7.25, 8.354, 10.453], [8.683, 2.618, 12.098], [6.288, 1.779, 11.743], [0.797, 8.496, 11.477], [9.304, 6.249, 5.42], [7.235, 2.443, 5.838], [7.643, 9.903, 6.239], [7.726, 0.898, 5.547], [8.86, 3.467, 9.613], [2.415, 4.895, 11.6], [0.268, 4.088, 5.503], [0.856, 7.983, 5.604], [9.269, 4.208, 23.734], [10.474, 4.065, 20.143], [2.725, 2.455, 23.358], [3.979, 1.52, 15.129], [9.267, 0.709, 23.73], [1.254, 9.456, 21.973], [10.64, 7.705, 22.26], [4.859, 0.676, 20.102], [6.076, 7.986, 16.215], [1.252, 2.457, 21.971], [6.151, 7.683, 18.183], [10.118, 7.814, 19.906], [10.27, 2.552, 18.029], [3.976, 9.463, 21.775], [5.132, 7.731, 20.079], [2.726, 9.456, 23.361], [2.726, 5.955, 23.354], [7.976, 5.956, 23.362], [10.273, 8.005, 16.752], [3.87, 2.608, 19.712], [5.392, 7.708, 22.257], [3.654, 9.25, 19.664], [4.02, 7.708, 23.727], [9.12, 9.721, 19.668], [9.304, 5.822, 19.603], [7.792, 6.496, 18.431], [7.972, 2.455, 23.359], [2.49, 7.579, 16.577], [8.986, 2.46, 19.662], [1.327, 3.839, 18.53], [1.577, 0.707, 23.787], [7.417, 9.234, 18.646], [4.02, 4.205, 23.725], [10.64, 0.706, 22.259], [0.939, 0.786, 17.781], [6.829, 7.71, 23.787], [6.502, 2.455, 21.969], [4.814, 9.52, 18.072], [10.39, 0.759, 20.139], [6.221, 3.478, 15.976], [6.363, 0.621, 18.528], [3.978, 5.958, 21.771], [5.196, 4.205, 20.105], [6.504, 5.958, 21.972], [5.387, 0.705, 22.259], [1.579, 4.209, 23.784], [10.954, 5.715, 18.277], [9.228, 9.456, 21.776], [7.975, 9.456, 23.359], [10.638, 4.206, 22.26], [9.27, 7.706, 23.732], [3.981, 3.086, 16.392], [1.579, 7.703, 23.785], [3.832, 5.735, 19.614], [1.19, 7.671, 18.06], [2.169, 1.891, 19.045], [2.542, 4.253, 20.192], [4.01, 4.563, 14.957], [8.061, 4.252, 19.782], [9.226, 5.956, 21.776], [1.254, 5.956, 21.965], [6.828, 4.206, 23.784], [7.759, 0.767, 20.054], [4.919, 2.148, 17.989], [5.391, 4.206, 22.255], [6.826, 0.706, 23.785], [3.973, 2.452, 21.772], [4.019, 0.708, 23.735], [1.885, 9.643, 18.654], [9.224, 2.46, 21.775], [2.658, 7.396, 19.558], [6.506, 9.457, 21.966], [7.58, 2.292, 18.121], [4.982, 6.083, 17.928], [3.304, 4.286, 17.974], [5.812, 3.985, 13.927], [4.248, 6.71, 15.598], [1.917, 2.669, 16.54], [1.33, 0.046, 15.906], [0.974, 8.44, 14.981], [8.932, 8.681, 14.319], [1.821, 1.674, 14.502], [4.885, 9.955, 15.685], [6.549, 4.367, 18.208], [6.768, 0.343, 16.467], [8.306, 8.996, 16.394], [9.648, -0.115, 17.823], [8.057, 2.067, 16.009]]}, "run_times": ["melt and quench of 2 cells with the learned potential PET-MAD, 64 runs (160 atoms): 2,418 to 5,605 s each on 4 vCPUs (AMD EPYC, Intel Xeon).", "r²SCAN relaxation, 128 runs (160 atoms): 101 to 1,026 s each on 16 vCPUs (AMD EPYC, Intel Xeon).", "HSE06 single point, 4 runs (160 atoms): 413 to 654 s each on 16 vCPUs (AMD EPYC)."]}